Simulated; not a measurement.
{"formula": "NaFeAuI5", "space_group": "C2/c", "property": "altermagnetism and spin splitting", "method": {"name": "r²SCAN+U+rVV10 (U = 2.5 eV on Fe)", "program": "dft", "known_error": "Its classing of a given order agreed with a second analysis for all 137 antiferromagnets in our tests, so it is as sure as the calculated order and structure."}, "notes": ["The values leave out spin–orbit coupling.", "The remaining notes are on the crystal's structure and ground state.", "In our tests on five chlorides and bromides, the gap in r²SCAN with a U was up to 1.5 eV too narrow.", "r²SCAN+U+rVV10 can choose the wrong magnetic order, or give one to a crystal that really has none."], "structure": {"cell": {"a": 11.202, "b": 17.955, "c": 7.443, "beta": 123.15}, "sites": [["Na", "4e", 0, 0.4119, 0.25], ["Fe", "4e", 0, 0.646, 0.25], ["Au", "4a", 0, 0, 0], ["I", "4e", 0, 0.0998, 0.25], ["I", "8f", 0.1267, 0.2801, 0.6104], ["I", "8f", 0.1873, 0.4401, 0.0541]], "relaxed_in": "r²SCAN+U+rVV10 (U = 2.5 eV on Fe)", "starting_structure": "a calculated one from the Alexandria database"}, "values": {"is_altermagnet": false, "largest_spin_moment_within_a_sphere_μB": 3.8}, "ground_state": {"method": "r²SCAN+U+rVV10", "program": "dft", "energy_above_hull_meV_per_atom": 93, "magnetic_order": "antiferromagnetic"}, "notes_on_the_results": {"notes": ["In the calculated order, spins are opposed in all of the Fe–Fe pairs at 6.03 Å and in all at 6.43 Å. The real crystal's pattern can be another.", "It isn't an altermagnet, since an inversion takes one spin's atoms to the other's, which makes the two spins' bands the same at every k-point. None of the orders that were searched is one."]}}